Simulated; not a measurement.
{"formula": "Ba4ZnIr2O10", "space_group": "Cmc2_1", "property": "effective masses", "method": {"name": "r²SCAN without spin–orbit coupling or phonons, as the bare bands' conductivity masses, averaged over each edge's carriers at 300 K", "program": "The DFT code and BoltzTraP2 26.3.1"}, "notes": ["A carrier's mass is the harmonic mean over directions.", "The distance to the next band is the least at one k-point, among the states within 0.1 eV of the edge.", "Spin–orbit coupling on its heavy atoms can change the masses markedly.", "The moments are held in their order, which a real crystal may have lost at 300 K. Another order, even of nearly the same energy, can halve or double a heavy mass.", "Values are capped at 50 mₑ. A heavier mass is only rough, and the interpolation's noise can make it far too light.", "The remaining notes are on the crystal's structure and ground state.", "The magnetic orders were compared without spin–orbit coupling, which is strong on Ir, and can change which is lowest.", "r²SCAN can choose the wrong magnetic order, or give one to a crystal that really has none."], "caution": "Some of these results are doubtful; see the notes after them.", "structure": {"cell": {"a": 5.841, "b": 13.456, "c": 13.116}, "sites": [["Ba", "4a", 0, 0.0048, 0], ["Ba", "4a", 0, 0.2206, 0.2428], ["Ba", "4a", 0, 0.2802, 0.5271], ["Ba", "4a", 0, 0.4854, 0.7675], ["Zn", "4a", 0, 0.4029, 0.0381], ["Ir", "4a", 0, 0.1227, 0.7382], ["Ir", "4a", 0, 0.2484, 0.8954], ["O", "4a", 0, 0.0175, 0.2409], ["O", "4a", 0, 0.2048, 0.0339], ["O", "4a", 0, 0.2779, 0.7442], ["O", "4a", 0, 0.4595, 0.5664], ["O", "8b", 0.2245, 0.3544, 0.9193], ["O", "8b", 0.2281, 0.1384, 0.854], ["O", "8b", 0.2396, 0.1328, 0.6381]], "relaxed_in": "r²SCAN", "starting_structure": "a guess, made by putting other elements into another crystal's structure, and relaxing or resizing it with learned potentials"}, "values": {"electron_mass_mₑ": 41, "electron_masses_by_direction_mₑ": {"along c": 35, "along a": 36, "along b": "over 50"}, "electron_density_of_states_mass_mₑ": 13, "effective_density_of_conduction_states_at_300_K_per_cm3": 1.2e+21, "distance_to_the_next_conduction_band_of_its_spin_eV": 0.0, "hole_mass_mₑ": 16, "hole_masses_by_direction_mₑ": {"along a": 6.3, "along b": "over 50", "along c": "over 50"}, "hole_density_of_states_mass_mₑ": 9.2, "effective_density_of_valence_states_at_300_K_per_cm3": 7e+20, "distance_to_the_next_valence_band_of_its_spin_eV": 0.0}, "ground_state": {"method": "r²SCAN", "program": "dft", "energy_above_hull_meV_per_atom": 20, "magnetic_order": "antiferromagnetic"}, "notes_on_the_results": {"notes": ["Electrons: 35.1 mₑ along c, 35.9 along a and 59 along b, with a harmonic mean of 40.9. Their density-of-states mass, with all bands and valleys, is 13.2 mₑ. At the edge's own wavevector, the next band of its spin lies 0.05 eV higher. Among the states within 0.1 eV of the edge, that vertical distance falls to zero.", "Holes: 6.26 mₑ along a, 66 along b and 69 along c, with a harmonic mean of 15.9. Their density-of-states mass, with all bands and valleys, is 9.19 mₑ. At the edge's own wavevector, the next band of its spin lies 0.03 eV lower. Among the states within 0.1 eV of the edge, that vertical distance falls to zero.", "The gap of these bands, 0.20 eV, is well under HSE06's, 1.09, but HSE06 can overstate the gaps of such compounds, so either may be the nearer.", "The real crystal may be a metal, without these band edges.", "The magnetic cell is twice as large as the crystal's primitive cell. That folds the bands, so the next band can be the same one, brought from another wavevector.", "The remaining notes are on the crystal's structure and ground state.", "The ground state's band edges weren't searched for again with spin–orbit coupling, so its gap with that may be too wide.", "Without a U, the gap in r²SCAN of a compound with moments on an open d shell can be several times too narrow.", "By the formula's charges, its Ir has four 5d electrons, and in an octahedron spin–orbit coupling usually leaves such an ion with no moment (J = 0). So the real crystal may well have no moments on Ir, and no order of them. In our tests K₂OsBr₆ and Ba₂YIrO₆ kept their moments even with the coupling, though both are really non-magnetic (Warzanowski et al., doi:10.1103/PhysRevB.108.125120, 2023; and Hammerath et al., arXiv:1707.06027, 2017)."], "on_the_method": {"known_error": "We have no test on magnets or on bands as narrow as its electrons' and holes', whose masses depend strongly on the functional, and whose real carriers often hop as small polarons."}}, "run_times": {"this_property": ["r²SCAN single point with band energies, 7 runs (68 atoms, 40 k-points, spin-polarised): from 81 s (bands at 20 k-points) to 13 min (bands at 160 k-points) on 16 vCPUs (AMD EPYC), summing to 50 min.", "BoltzTraP2, band interpolation and Boltzmann transport (68 atoms, 28 bands, 57 irreducible k-points): 4 s on 4 vCPUs (AMD EPYC).", "Together these used 13 vCPU-hours."]}}